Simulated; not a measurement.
{"formula": "AgAuO2", "space_group": "P2_1/c", "property": "point defect", "of": {"defect": "interstitial Ag"}, "method": {"name": "r²SCAN supercell at one k-point, searched from several starting structures in PBEsol, relaxed in VASP, given its energies by single points in our DFT code, corrected for its size, and set against HSE06's band edges", "program": "VASP 6.6.1 for the supercells' structures, with our DFT code for their energies, our DFT code for the band edges and the permittivity, and pydefect 0.10.1 for the correction", "known_error": "This sort of defect wasn't checked systematically, but donors' levels deeper than 0.1 eV were 0.4 eV from measured ones on average, and anion vacancies' 0.6 eV; formation energies were 0.5 eV off for Schottky and Frenkel pairs, nearly all in halides, and a like calculation of neutral oxygen vacancies was 0.8 eV off. All those tests but the oxygen vacancies' had VASP's energies for the supercells, and not our DFT code's. The cells weren't relaxed again in our DFT code, which would usually change the energies only slightly."}, "notes": ["Charges from +3 to −1 were calculated, in a supercell of 64 atoms whose images lie 10.3 Å apart. There, at one mean-value k-point, away from Γ, VASP relaxed nine defect structures with PBEsol, and then, with r²SCAN, the best at each charge that the defect held. A relaxation stops, often at its first step in the second functional, once it is predicted to gain under 4 meV more in the first or 8 meV in the second, and that gain is counted. One that runs out of steps may have up to 50 meV left. The size correction (after Kumagai and Oba) uses a static permittivity of 8.6 to 17.8 by axis.", "Where Ag has a partly filled d or f shell, its levels are less sure, since r²SCAN misplaces such a shell.", "Only its likeliest places were calculated, so a lower one may have been missed. Only the nearest neighbours are listed, so longer bonds may be left out.", "The remaining notes are on the crystal's structure and ground state.", "r²SCAN puts Cu's and Ag's filled d levels too high, so such a compound's gap is typically 0.8 to 1.5 eV too narrow, and can close."], "caution": "The crystal's structure or ground state is in some doubt; see the notes after the results.", "values": {"host_band_gap_eV": 1.81, "stable_charges": [1, 0], "transition_levels": [{"charges": "+1/0", "above_valence_band_eV": 1.73, "below_conduction_band_eV": 0.08, "kind": "shallow donor"}], "formation_energy_with_fermi_level_at_valence_band_top_eV": {"+1": -0.03, "0": 1.71}, "formation_energy_with_fermi_level_in_mid_gap_eV": 0.88, "growth_for_these_energies": {"chemical_potentials_from_elements_at_0_K_eV": {"Ag": -0.04}, "in_equilibrium_with": ["solid AgAu (structure by analogy)", "solid Ag₄Au₃ from Alexandria"]}, "opposite_growth": {"chemical_potentials_from_elements_at_0_K_eV": {"Ag": -0.12}, "in_equilibrium_with": ["solid AgAu (structure by analogy)", "solid Ag₂Au₃ from OQMD"], "adds_to_formation_energy_eV": 0.07}}, "structure": {"cell": {"a": 5.663, "b": 3.852, "c": 5.478, "beta": 104.6}, "sites": [["Ag", "2a", 0, 0, 0], ["Au", "2d", 0.5, 0, 0.5], ["O", "4e", 0.3021, 0.2062, 0.7202]], "relaxed_in": "r²SCAN", "starting_structure": "a calculated one from the Materials Project"}, "ground_state": {"method": "r²SCAN", "program": "our DFT code", "energy_above_hull_meV_per_atom": 0, "magnetic_order": "none"}, "notes_on_the_results": {"notes": ["Aligned by the mean electrostatic potential, HSE06's valence-band top lies 0.76 eV below r²SCAN's, and its conduction-band bottom 0.30 eV above r²SCAN's, whose gap is 0.76 eV with the supercell's settings. These values leave out spin–orbit coupling, which widens the ground state's gap by 0.03 eV. Unless it is said below, a deep level stays put while those edges move, so its depth changes by that edge's shift.", "The formation energies and levels are from single points in our DFT code with r²SCAN, at the same k-point, on the structures that VASP relaxed: the perfect cell's and the defect's at a charge of +1. The elements' energies are our DFT code's too, as the chemical potentials are. The structures, the spins, the orbitals that decide which states count and the band masses are VASP's. So are r²SCAN's own gap and band edges above.", "The level (+1/0) is shallow: no deeper state of its electron was found by a search that began in PBEsol, and a hydrogen-like model with a calculated band mass of 0.73 free-electron masses binds it by roughly 0.082 eV.", "At a charge of +1, it has 2 O at 2.12 Å, and one Ag atom has moved 1.3 Å away from it.", "By these energies the crystal can't form from O₂ at 1000 K and 1 bar (−1.10 eV for O), so the growth that needs the least of that gas is taken, whether or not it is the best. From its element at 0 K, whatever else that would form, it costs 0.04 eV less.", "With the Fermi level less than 0.03 eV above the valence-band top its energy is below zero, so it would form until it had pushed the Fermi level back.", "The remaining notes are on the crystal's structure and ground state.", "Only estimates put some other structures of this formula higher, so one may still be lower. They rest partly on a stored DFT result in VASP's r²SCAN, shifted by a fit to the scale of our DFT code's r²SCAN, and partly on a structure that a learned potential relaxed, and DFT didn't."]}, "run_times": {"this_property": ["Our DFT code, r²SCAN single point (8 atoms, 90 k-points): 6 s on 4 vCPUs (AMD EPYC).", "Our DFT code, HSE06 single point with band energies (8 atoms, 147 k-points, bands at 3 k-points): 68 s on 16 vCPUs (AMD EPYC).", "Our DFT code, r²SCAN single point with band energies (8 atoms, 160 k-points, bands at 4 k-points): 8 s on 4 vCPUs (AMD EPYC).", "Our DFT code, r²SCAN DFPT Γ-point phonons, permittivity and Born charges with their ground state (8 atoms, 210 k-points, further k-points of its own for the field's response): 49 s on 16 vCPUs (AMD EPYC).", "pydefect, finite-size charge corrections, 9 runs: 2 to 3 s each on 4 vCPUs (AMD EPYC), summing to 21 s.", "Our DFT code, r²SCAN single point, 2 runs (1 k-point): 60 s (65 atoms, charged cell) and 75 s (64 atoms) on 4 vCPUs (Intel Xeon).", "Its runs, timed or not, include those on the perfect crystal, and any on an element, but not those behind its hull of competing phases."]}}